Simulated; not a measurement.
{"formula": "InI", "space_group": "Cmcm", "property": "the electronic and static permittivities, Born charges and optical vibrations at Γ", "method": {"name": "the dielectric response, starting from the crystal as relaxed in RPBE", "program": "our DFT code", "run_in": "RPBE", "as_run": ["Our DFT code calculated the response to a field and the vibrations at Γ by perturbation theory in RPBE, for the relaxed crystal."], "by_quantity": ["birefringence: RPBE, of the electrons alone, at long wavelengths; in size", "refractive index: RPBE, of the electrons alone, at long wavelengths"], "in_general": "Perturbation theory gives the electronic permittivity and, except in most magnets, the Born charges. Where it can't take the ground state's functional, another stands in. Harmonic vibrations give the ions' part. Against measurements, r²SCAN's electronic permittivity was typically 5% off (HSE06's 2%), at worst 31% high or 66% low, and the top frequency 3%. Across 120 crystals, r²SCAN's static permittivity was typically 4% off below 20, and 21% above. Our DFT code gives the electrons' response and force constants. A repeat uses VASP. Our own scripts take slopes where runs give only forces or Berry phases, impose symmetry and sum rules, find the modes, and apply Gonze and Lee's formulas."}, "notes": ["Our DFT code calculated the response to a field and the vibrations at Γ by perturbation theory in RPBE, for the relaxed crystal."], "structure": {"cell": {"a": 5.125, "b": 17.747, "c": 5.157}, "sites": [["In", "4c", 0, 0.1544, 0.25], ["I", "4c", 0, 0.3396, 0.25]], "relaxed_in": "RPBE", "starting_structure": "a measured one from the Crystallography Open Database"}, "values": {"electronic_permittivity": 4.2, "static_permittivity": 38.4, "refractive_index": 2.049, "birefringence": 0.544, "lowest_optical_vibration_at_Γ_in_cm⁻¹": 20, "highest_vibration_at_Γ_without_the_longitudinal_shift_in_cm⁻¹": 87, "highest_vibration_at_Γ_with_the_longitudinal_shift_in_cm⁻¹": 99}, "notes_on_the_results": {"notes": ["Electronic permittivity ε∞, with the ions held: 4.88 along a, 2.80 along b and 4.92 along c, with a mean of 4.20. Well below the gap and above the vibrations, the mean gives a refractive index of 2.049, and the birefringence is 0.544. Light that passes straight through the layers has indices of 2.210 and 2.217, which differ by 0.008.", "Born charges in e, as means over directions: In +1.71 (principal values +0.93, +2.08 and +2.10), I −1.71 (principal values −2.10, −2.08 and −0.93).", "Static permittivity, with the ions free and the cell held: 54.0 along a, 3.59 along b and 57.6 along c, with a mean of 38.4. For a field straight across the layers it is 3.59. Of the 34.2 that the ions add to the mean, 17.6 comes from the vibration at 24 cm⁻¹ (kinetic energy 53% In and 47% I) and 16.4 from that at 25 cm⁻¹ (53% In and 47% I). The polar vibrations' mean frequency, weighted by what each adds and taken over inverse squares, is 25 cm⁻¹.", "Optical vibrations at Γ, without the longitudinal shift, in cm⁻¹: 20, 20, 24*, 25*, 28, 28, 33, 67, 87*. Those marked * are infrared-active. The lowest one's kinetic energy is 90% In and 10% I, and the highest one's 53% In and 47% I. With the field that a long polar wave brings, the highest frequency in any direction is 99 cm⁻¹."]}, "run_times": {"this_calculation": ["Our DFT code, RPBE DFPT Γ-point phonons, permittivity and Born charges with their ground state (4 atoms, 72 k-points, 96-point k-mesh for the field's response in a reduced basis): 4.6 min on 4 vCPUs (Intel Xeon).", "Our DFT code, RPBE DFPT Γ-point phonons with their ground state (4 atoms, 280 k-points): 72 s on 16 vCPUs (Intel Xeon).", "Together these used 38 vCPU-minutes."]}}